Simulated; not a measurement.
{"formula": "CuZn", "space_group": "Pm-3m", "property": "the elastic constants, and the bulk, shear and Young's moduli", "method": {"name": "small strains, starting from the crystal as relaxed in r²SCAN", "program": "our DFT code", "run_in": "r²SCAN", "as_run": ["Our DFT code strained the relaxed crystal, in r²SCAN."], "in_general": "The cell is strained slightly along each independent direction, its atoms are relaxed, and the elastic constants are read from the stresses, in the ground state's own method and magnetic order. The moduli are Hill's means for a dense polycrystal at 0 K. They say how a perfect crystal gives at first, and nothing of when it yields or breaks. Our DFT code, VASP or ABINIT gives the forces and stresses, and our own scripts fit the constants to them. Outside our DFT code they also relax the atoms, and they correct VASP's stress for its cutoff."}, "notes": ["Our DFT code strained the relaxed crystal, in r²SCAN."], "caution": "Some of these results are doubtful; see the notes after them.", "structure": {"cell": {"a": 2.919}, "sites": [["Cu", "1a", 0, 0, 0], ["Zn", "1b", 0.5, 0.5, 0.5]], "relaxed_in": "r²SCAN", "starting_structure": "a measured one from the Crystallography Open Database"}, "values": {"bulk_modulus_in_GPa": 136, "shear_modulus_in_GPa": 40, "Young's_modulus_in_GPa": 110}, "notes_on_the_results": {"notes": ["Elastic constants in GPa (atoms relaxed under strains of about 2%): C₁₁ = 147, C₁₂ = 130, C₄₄ = 98.0.", "A polycrystal, by Hill's mean: bulk modulus 136 GPa, shear modulus 40.1 GPa, Young's modulus 110 GPa, Poisson's ratio 0.37. The crystal is so anisotropic that the mean is only a rough guide, since Reuss's and Voigt's bounds put the shear modulus between 18.1 and 62.1 GPa."]}, "run_times": {"this_calculation": ["Our DFT code, r²SCAN relaxation in a fixed cell for the elastic constants, 2 runs (2 atoms, 28×28×28 k-mesh, 1 step): 10 to 14 s each on 16 vCPUs (AMD EPYC)."]}}